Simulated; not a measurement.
{"film": "amorphous In–Zn oxide (In:Zn = 1:1)", "defect": "an oxygen vacancy", "method": "Plane-wave PAW DFT in VASP 6.6.1, with the potentials In_d, Ga_d_GW, Zn, O and H, at 450 eV, in a periodic amorphous cell of about 72 metal atoms, made self-consistent at the one k-point (¼, ¼, ¼). Each run begins with a rough one in PBEsol, which in a charged cell gives a BRMIX warning, as it starts from neutral atoms. Every run is a single point at a structure that r²SCAN relaxed in our DFT code, in a cell that a learned potential had quenched. A defect's structure is a minimum from a search about one site. It needn't be the lowest there, nor its charge the stable one. The cell has one defect for about 100 O, and a uniform background cancels any charge. Its O are matched to the perfect film's by the least movement, which also names any vacant site, and a distance from the defect is from the nearest of that site and its H. r²SCAN and LAK are meta-GGAs, and HSE06 is a screened hybrid. A quadrupole coupling, as NMR sees it, is C_Q = eQV_zz/h, where V_zz is the largest principal value in size of the electric field gradient at the nucleus, with the atoms at rest and no spin. η is that tensor's asymmetry, from 0 to 1, and near 1 the sign of C_Q means little. Q is 2.85783 for ²H, −25.58 for ¹⁷O, 772 for ¹¹⁵In, 107 for ⁷¹Ga and 122 for ⁶⁷Zn, in mb (Pyykkö, Mol. Phys. 116, 1328, 2018), the last good to 8%. The cores are frozen, so their polarisation is left out. The atoms described are any H, any hydroxyl's O, the nearest metal to any H on metal and, where electrons are trapped, the nearby metal or pair of metals whose spheres gain most s electrons in r²SCAN. Beside an H, those must also match the metals that hold the electrons in our DFT code. If that leaves no O or no metal, the most changed one is added, which is that within 4 Å whose 1s level the defect moves most, up or down. In, Ga and Zn count as bonded to O within 2.65, 2.35 and 2.5 Å, and to H within 2.45, 2.2 and 2.25, and H to O within 1.3.", "film's_making": "The film is modelled by 7 cubic, periodic and stoichiometric cells of 162 atoms, with no surface and no hydrogen of their own. A learned potential cooled each from a melt, at 10 K/ps from 1,900 to 700 K, at no pressure. 5 more of this film's cells were dropped for beginning to crystallise. r²SCAN relaxed the cells to zero pressure, though a cube keeps a shear stress of about 1 GPa, and aged them: it put a vacancy (neutral, and +2) or a proton at each O, or a hydride beside each metal atom, relaxed, undid that and relaxed again, and kept any form that was over 0.04 eV lower with no O–O or metal–metal bond. A wider search can still find lower ones. A sputtered or ALD film isn't made so, and its structure may differ.", "known_errors": "Against PySCF's r²SCAN with all electrons in 11 small molecules, the gradients at In, Ga and Zn were on average 10 to 12% too small with the usual potentials, and 2 to 4% with semicore ones, which free the next s and p shells. With either they were about 4% too small at O, and 3% too large at H. In four cells of amorphous InGaZnO₄, semicore potentials raised In's by 10%, Ga's by 9% and Zn's by 4%. No value here is corrected for that. In five defects' cells with the usual potentials, a cutoff of 600 eV or four k-points moved an element's in r²SCAN by under 1% on average. No larger cell was tried, and no second code has repeated a film.", "lab_check": "Against seven measured couplings of Zn, Ga and O in crystalline oxides and hydroxides, r²SCAN's median miss was 20%, which misses our bar of 15%, LAK's 20% and HSE06's 18%. r²SCAN's were 20 to 26% too small at three Ga, 43% at the one Zn, and up to 17% too large at three O. With semicore potentials, which we tried afterwards, its median miss was 18%. We found none at In or H, or in a film.", "series": "Quadrupole couplings: oxygen vacancies in amorphous In–Zn oxide (In:Zn = 1:1)", "cell": {"name": "cell 5, site 105", "atoms_with_no_defect": "In36 Zn36 O90", "side_Å": 12.79, "film's_density_g/cm³": 6.32}, "charge": "0", "metals_about_the_vacant_site_in_the_perfect_film": "InZn2", "atoms_within_4_Å_of_the_defect_or_described_below,_by_their_numbers_in_this_cell,_xyz_in_Å": "the vacant site: 0.00 0.00 0.00; Zn 69: -1.35 -0.46 -0.83; In 20: -0.46 -0.94 1.51; Zn 54: 0.78 2.13 0.49; O 92: 0.92 1.12 2.10; O 146: -1.58 1.08 -1.97; O 128: 1.93 -2.26 -0.83; O 129: -0.73 3.27 -0.01; O 107: -1.91 -2.09 -1.80; O 80: -3.31 -0.52 -0.09; Zn 48: 3.22 -0.99 -0.35; O 157: 0.76 -2.53 2.17; Zn 39: -2.35 2.42 -0.75; O 142: -1.05 -0.36 3.41; O 118: 2.13 2.79 -0.80; Zn 61: -0.26 1.39 -3.33; O 115: 3.57 0.44 0.89; Zn 45: 1.69 -3.30 0.72; O 79: -2.09 -2.77 1.66", "about_this_form": ["This form is a minimum in r²SCAN, but not in HSE06. Relaxing it in HSE06 in our DFT code led to another structure, with a move of 0.6 Å. All values here, HSE06's included, are at r²SCAN's structure.", "In r²SCAN this form's highest filled level lies 0.3 to 0.7 eV under the conduction edge. "], "nuclei": [{"nucleus": "¹⁷O of atom 79", "is": "the most changed O within 4 Å", "neighbours_(and_how_many_O_each_metal_has)": "Zn at 1.94 Å (4 O), Zn at 2.04 Å (4 O), In at 2.17 Å (6 O), In at 2.45 Å (4 O)", "from_the_defect_Å": 3.85, "in_the_perfect_film": "Zn at 1.98 Å (4 O), Zn at 2.10 Å (4 O), In at 2.20 Å (6 O), In at 2.31 Å (5 O)", "moved_from_there_Å": 0.19, "in_the_perfect_film_in_r²SCAN": {"C_Q_MHz": 1.7, "η": 0.57}, "C_Q_MHz": {"r²SCAN": -2.32, "LAK": -2.21, "HSE06": -2.49}, "η": {"r²SCAN": 0.46, "LAK": 0.49, "HSE06": 0.46}}, {"nucleus": "¹¹⁵In of atom 20", "is": "a metal with a share of the trapped electrons", "neighbours": "O at 2.08, 2.11, 2.45 and 2.55 Å; nearest metal Zn at 2.55 Å", "from_the_defect_Å": 1.84, "in_the_perfect_film": "O at 2.03, 2.03, 2.06, 2.31 and 2.54 Å; nearest metal Zn at 3.12 Å", "moved_from_there_Å": 0.25, "s_electrons_gained_in_r²SCAN": 0.15, "in_the_perfect_film_in_r²SCAN": {"C_Q_MHz": 361, "η": 0.58}, "C_Q_MHz": {"r²SCAN": -412, "LAK": -420, "HSE06": -442}, "η": {"r²SCAN": 0.9, "LAK": 0.87, "HSE06": 0.87}}], "other_atoms_within_4_Å": {"columns": "the atom (and its neighbours), its distance from the defect in Å, C_Q in MHz in the perfect film in r²SCAN, the same here in r²SCAN, LAK and HSE06, and η here in r²SCAN", "rows": ["Zn 69 (3 O, was 4 O) 1.65 31.1 20.4 21.2 21.5 0.33", "Zn 54 (3 O, was 4 O) 2.32 -16.1 45.1 46.0 45.4 0.45", "O 92 (In3Zn) 2.55 2.94 -3.59 -3.48 -3.66 0.53", "O 146 (Zn4) 2.75 -2.72 3.27 3.10 3.35 0.53", "O 128 (InZn2) 3.08 5.14 4.67 4.45 4.82 0.52", "O 129 (In2Zn2) 3.35 2.81 2.76 2.56 2.90 0.65", "O 107 (In2Zn2) 3.35 1.57 -1.18 -1.09 -1.31 0.80", "O 80 (InZn3) 3.35 -1.49 -1.55 -1.46 -1.73 0.52", "Zn 48 (4 O) 3.39 -30.6 -29.1 -29.3 -31.0 0.35", "O 157 (InZn3) 3.42 2.39 2.13 1.96 2.24 0.21", "Zn 39 (4 O) 3.46 36.7 33.4 34.1 33.8 0.60", "O 142 (In2Zn) 3.59 3.45 3.72 3.32 4.01 0.43", "O 118 (In2Zn2) 3.60 -1.31 -1.71 -1.64 -1.74 0.17", "Zn 61 (4 O) 3.62 -27.0 -26.7 -26.8 -28.4 0.48", "O 115 (InZn3) 3.71 3.36 3.27 3.15 3.37 0.56", "Zn 45 (3 O) 3.78 51.3 47.6 48.5 48.4 0.23"]}, "run_times": ["r²SCAN ground state, with core levels and field gradients, in VASP, 2 runs (161 to 162 atoms): 937 to 1,143 s each on 16 vCPUs (AMD EPYC).", "LAK ground state, with core levels and field gradients, in VASP (161 atoms): 692 s on 16 vCPUs (Intel Xeon).", "HSE06 ground state, with core levels and field gradients, in VASP (161 atoms): 2,442 s on 16 vCPUs (AMD EPYC)."]}